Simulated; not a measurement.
{"formula": "CsH2PO2", "space_group": "Pnma", "property": "phonon spectrum", "method": {"name": "harmonic phonons by finite displacements in r²SCAN", "program": "The DFT code for the forces and phonopy 4.13 for the interpolation, with our own scripts for the force constants and sums", "known_error": "In our tests of r²SCAN on insulators without moments, the highest optical frequency at Γ, without any longitudinal shift, was typically 1.3% from the measured one (91 crystals) and the entropy at 298 K 1.2% (62), with nine in ten within about 6 and 4%, but one soft polar mode was 30% too low."}, "notes": ["The force constants are from frozen waves at 8 distinct wavevectors, on a superlattice that is at least 13 Å across.", "The LO–TO splitting is from Born charges and ε∞ found by perturbation theory with r²SCAN.", "The optical frequencies at Γ are without the shift of the longitudinal modes.", "The sums over the modes are given whether or not the crystal survives to each temperature, and leave out anharmonicity and thermal expansion.", "An instability between the calculated wavevectors could be missed, as could a weak one to a uniform strain.", "The Debye temperature is that of a Debye spectrum with the same mean frequency, and can lie far from the usual one, which rests on the sound waves.", "The dispersion's lines are in the reciprocal axes of the conventional cell, and run from Γ up to the wave that doubles the primitive cell. A point with * is interpolated, which is least sure for the lowest branches, and can make a real mode imaginary. At ζ = 0 the longitudinal modes have their shift for that direction.", "Wavevectors q are in the reciprocal axes of the conventional cell.", "The remaining notes are on the crystal's structure and ground state.", "The gap in r²SCAN is typically 20 to 30% too narrow, by our tests."], "structure": {"cell": {"a": 8.386, "b": 6.719, "c": 7.878}, "sites": [["Cs", "4c", 0.1317, 0.25, 0.1393], ["H", "4c", 0.2456, 0.25, 0.551], ["H", "4c", 0.4833, 0.25, 0.9424], ["P", "4c", 0.1167, 0.25, 0.6693], ["O", "8d", 0.1194, 0.057, 0.766]], "relaxed_in": "r²SCAN", "starting_structure": "a measured one from the Crystallography Open Database"}, "values": {"has_imaginary_modes": false, "highest_frequency_cm-1": 2334, "optical_frequencies_at_gamma_cm-1": [28, 32, 37, 39, 44, 48, 51, 66, 71, 71, 76, 77, 77, 78, 79, 80, 89, 95, 96, 96, 97, 101, 104, 109, 111, 115, 121, 125, 126, 138, 141, 155, 157, 462, 464, 465, 472, 797, 798, 810, 810, 905, 906, 906, 906, 1053, 1054, 1060, 1061, 1070, 1071, 1072, 1072, 1166, 1170, 1170, 1176, 1200, 1201, 1201, 1206, 2280, 2280, 2285, 2287, 2322, 2324, 2324, 2326], "highest_longitudinal_frequency_at_gamma_cm-1": 2334, "frequencies_at_zone_boundary_cm-1": {"q = (1/2, 0, 0)": [18, 18, 24, 24, 35, 35, 38, 38, 47, 47, 59, 59, 78, 78, 80, 80, 81, 81, 86, 86, 95, 95, 98, 98, 106, 106, 106, 106, 119, 119, 123, 123, 148, 148, 172, 172, 463, 463, 468, 468, 803, 803, 813, 813, 906, 906, 906, 906, 1054, 1054, 1060, 1060, 1070, 1070, 1072, 1072, 1168, 1168, 1172, 1172, 1201, 1201, 1204, 1204, 2282, 2282, 2292, 2292, 2324, 2324, 2325, 2325], "q = (0, 0, 1/2)": [20, 20, 21, 21, 38, 38, 46, 46, 49, 49, 70, 70, 72, 72, 74, 74, 79, 79, 83, 83, 91, 91, 103, 103, 110, 110, 113, 113, 118, 118, 125, 125, 140, 140, 157, 157, 464, 464, 476, 476, 798, 798, 809, 809, 906, 906, 906, 906, 1056, 1056, 1066, 1066, 1070, 1070, 1072, 1072, 1168, 1168, 1179, 1179, 1201, 1201, 1204, 1204, 2281, 2281, 2286, 2286, 2323, 2323, 2331, 2331], "q = (0, 1/2, 1/2)": [22, 22, 32, 32, 38, 38, 39, 39, 41, 41, 68, 68, 74, 74, 76, 76, 85, 85, 85, 85, 94, 94, 100, 100, 112, 112, 113, 113, 124, 124, 134, 134, 141, 141, 154, 154, 464, 464, 470, 470, 798, 798, 809, 809, 906, 906, 906, 906, 1055, 1055, 1057, 1057, 1072, 1072, 1074, 1074, 1167, 1167, 1172, 1172, 1201, 1201, 1232, 1232, 2281, 2281, 2285, 2285, 2322, 2322, 2327, 2327], "q = (0, 1/2, 0)": [24, 24, 25, 25, 31, 31, 32, 32, 43, 43, 67, 67, 74, 74, 80, 80, 84, 84, 89, 89, 94, 94, 95, 95, 110, 110, 114, 114, 129, 129, 133, 133, 141, 141, 153, 153, 464, 464, 468, 468, 798, 798, 809, 809, 906, 906, 906, 906, 1054, 1054, 1057, 1057, 1072, 1072, 1074, 1074, 1166, 1166, 1172, 1172, 1201, 1201, 1238, 1238, 2280, 2280, 2285, 2285, 2322, 2322, 2325, 2325], "q = (1/2, 0, 1/2)": [27, 27, 30, 30, 38, 38, 38, 38, 54, 54, 55, 55, 75, 75, 80, 80, 81, 81, 84, 84, 91, 91, 104, 104, 105, 105, 107, 107, 120, 120, 122, 122, 155, 155, 157, 157, 467, 467, 471, 471, 804, 804, 808, 808, 906, 906, 906, 906, 1057, 1057, 1062, 1062, 1070, 1070, 1072, 1072, 1170, 1170, 1173, 1173, 1202, 1202, 1202, 1202, 2283, 2283, 2287, 2287, 2325, 2325, 2328, 2328], "q = (1/2, 1/2, 0)": [28, 28, 28, 28, 38, 38, 38, 38, 51, 51, 51, 51, 81, 81, 81, 81, 84, 84, 84, 84, 95, 95, 95, 95, 113, 113, 113, 113, 138, 138, 138, 138, 142, 142, 142, 142, 465, 465, 465, 465, 805, 805, 805, 805, 906, 906, 906, 906, 1056, 1056, 1056, 1056, 1073, 1073, 1073, 1073, 1169, 1169, 1169, 1169, 1216, 1216, 1216, 1216, 2284, 2284, 2284, 2284, 2323, 2323, 2323, 2323], "q = (1/2, 1/2, 1/2)": [37, 37, 37, 37, 39, 39, 39, 39, 52, 52, 52, 52, 77, 77, 77, 77, 83, 83, 83, 83, 97, 97, 97, 97, 113, 113, 113, 113, 138, 138, 138, 138, 140, 140, 140, 140, 467, 467, 467, 467, 804, 804, 804, 804, 906, 906, 906, 906, 1056, 1056, 1056, 1056, 1073, 1073, 1073, 1073, 1169, 1169, 1169, 1169, 1215, 1215, 1215, 1215, 2284, 2284, 2284, 2284, 2324, 2324, 2324, 2324]}, "dispersion_cm-1": {"(ζ, 0, 0)": {"ζ = 0": [0, 0, 0, 28, 32, 38, 39, 44, 48, 51, 66, 71, 71, 76, 77, 77, 78, 79, 80, 93, 95, 96, 96, 100, 101, 104, 109, 111, 115, 121, 125, 126, 141, 155, 157, 182, 462, 464, 465, 472, 797, 810, 810, 815, 905, 906, 906, 906, 1053, 1054, 1060, 1061, 1070, 1071, 1071, 1072, 1166, 1170, 1170, 1176, 1200, 1201, 1201, 1206, 2280, 2285, 2287, 2296, 2322, 2324, 2326, 2326], "ζ = 1/4*": [9, 9, 20, 30, 31, 35, 40, 41, 47, 49, 62, 66, 74, 78, 79, 79, 80, 80, 81, 91, 94, 96, 97, 99, 102, 105, 108, 109, 116, 121, 123, 125, 144, 152, 163, 179, 462, 464, 466, 471, 799, 807, 812, 814, 905, 906, 906, 906, 1053, 1054, 1060, 1061, 1070, 1071, 1072, 1072, 1167, 1169, 1170, 1174, 1200, 1201, 1202, 1205, 2280, 2283, 2289, 2295, 2323, 2324, 2326, 2326], "ζ = 1/2": [18, 18, 24, 24, 35, 35, 38, 38, 47, 47, 59, 59, 78, 78, 80, 80, 81, 81, 86, 86, 95, 95, 98, 98, 106, 106, 106, 106, 119, 119, 123, 123, 148, 148, 172, 172, 463, 463, 468, 468, 803, 803, 813, 813, 906, 906, 906, 906, 1054, 1054, 1060, 1060, 1070, 1070, 1072, 1072, 1168, 1168, 1172, 1172, 1201, 1201, 1204, 1204, 2282, 2282, 2292, 2292, 2324, 2324, 2325, 2325]}, "(0, ζ, 0)": {"ζ = 0": [0, 0, 0, 28, 32, 37, 39, 44, 48, 51, 66, 71, 71, 76, 77, 77, 78, 79, 80, 89, 95, 96, 96, 97, 101, 104, 111, 113, 121, 125, 126, 138, 141, 151, 155, 157, 462, 464, 465, 472, 797, 798, 810, 810, 905, 906, 906, 906, 1053, 1054, 1060, 1061, 1070, 1071, 1071, 1076, 1166, 1170, 1170, 1176, 1200, 1201, 1206, 1255, 2280, 2280, 2285, 2287, 2322, 2324, 2324, 2326], "ζ = 1/4*": [11, 13, 28, 32, 33, 33, 40, 45, 47, 52, 53, 55, 75, 76, 79, 81, 81, 85, 85, 87, 94, 95, 96, 96, 106, 108, 112, 114, 121, 129, 129, 140, 141, 144, 154, 156, 463, 464, 465, 471, 797, 798, 809, 810, 905, 906, 906, 906, 1053, 1055, 1057, 1060, 1072, 1072, 1072, 1075, 1166, 1168, 1171, 1175, 1201, 1201, 1217, 1251, 2280, 2280, 2284, 2286, 2322, 2323, 2324, 2326], "ζ = 1/2": [24, 24, 25, 25, 31, 31, 32, 32, 43, 43, 67, 67, 74, 74, 80, 80, 84, 84, 89, 89, 94, 94, 95, 95, 110, 110, 114, 114, 129, 129, 133, 133, 141, 141, 153, 153, 464, 464, 468, 468, 798, 798, 809, 809, 906, 906, 906, 906, 1054, 1054, 1057, 1057, 1072, 1072, 1074, 1074, 1166, 1166, 1172, 1172, 1201, 1201, 1238, 1238, 2280, 2280, 2285, 2285, 2322, 2322, 2325, 2325]}, "(0, 0, ζ)": {"ζ = 0": [0, 0, 0, 28, 32, 37, 39, 44, 48, 51, 66, 71, 71, 77, 77, 77, 78, 79, 80, 89, 96, 96, 97, 101, 104, 109, 111, 115, 119, 121, 125, 126, 138, 141, 157, 160, 462, 465, 472, 479, 797, 798, 810, 810, 905, 906, 906, 906, 1053, 1060, 1061, 1068, 1070, 1071, 1071, 1072, 1166, 1170, 1176, 1182, 1200, 1201, 1201, 1206, 2280, 2280, 2287, 2287, 2322, 2324, 2326, 2334], "ζ = 1/4*": [10, 11, 24, 27, 30, 39, 41, 46, 48, 51, 68, 71, 71, 75, 75, 78, 78, 79, 80, 86, 92, 93, 101, 104, 105, 109, 110, 116, 118, 120, 125, 126, 139, 141, 157, 159, 463, 465, 473, 478, 798, 798, 809, 810, 905, 906, 906, 906, 1054, 1058, 1064, 1067, 1070, 1071, 1072, 1072, 1167, 1169, 1177, 1181, 1200, 1201, 1202, 1205, 2280, 2281, 2286, 2286, 2322, 2323, 2328, 2333], "ζ = 1/2": [20, 20, 21, 21, 38, 38, 46, 46, 49, 49, 70, 70, 72, 72, 74, 74, 79, 79, 83, 83, 91, 91, 103, 103, 110, 110, 113, 113, 118, 118, 125, 125, 140, 140, 157, 157, 464, 464, 476, 476, 798, 798, 809, 809, 906, 906, 906, 906, 1056, 1056, 1066, 1066, 1070, 1070, 1072, 1072, 1168, 1168, 1179, 1179, 1201, 1201, 1204, 1204, 2281, 2281, 2286, 2286, 2323, 2323, 2331, 2331]}}, "density_of_states": {"bin_width_cm-1": 200, "percent_of_modes": [50, 0, 6, 1, 10, 17, 6, 0, 0, 0, 0, 11]}, "mean_frequency_cm-1": 670, "mean_frequency_by_element_cm-1": {"Cs": 57, "H": 1338, "P": 471, "O": 407}, "debye_temperature_of_the_mean_frequency_K": 1285, "widest_gap_cm-1": 1025, "branch_groups": [{"branches": 36, "range_cm-1": [0, 182], "kinetic_energy_percent": {"O": 41, "Cs": 33, "P": 19}}, {"branches": 4, "range_cm-1": [462, 479], "kinetic_energy_percent": {"O": 72, "P": 25}}, {"branches": 4, "range_cm-1": [797, 815], "kinetic_energy_percent": {"H": 63, "P": 23, "O": 14}}, {"branches": 4, "range_cm-1": [905, 906], "kinetic_energy_percent": {"H": 96}}, {"branches": 8, "range_cm-1": [1053, 1076], "kinetic_energy_percent": {"H": 48, "O": 42}}, {"branches": 4, "range_cm-1": [1166, 1182], "kinetic_energy_percent": {"H": 91}}, {"branches": 4, "range_cm-1": [1200, 1255], "kinetic_energy_percent": {"O": 53, "P": 45}}, {"branches": 4, "range_cm-1": [2280, 2296], "kinetic_energy_percent": {"H": 97}}, {"branches": 4, "range_cm-1": [2322, 2334], "kinetic_energy_percent": {"H": 98}}], "zero_point_energy_meV_per_atom": 124.6, "vibrational_free_energy_meV_per_atom": {"50 K": 123, "100 K": 118, "200 K": 101, "298 K": 77, "600 K": -26, "1000 K": -207}, "vibrational_entropy_J_per_K_mol_atoms": {"50 K": 6.0, "100 K": 12.6, "200 K": 20.9, "298 K": 26.4, "600 K": 38.2, "1000 K": 48.7}, "isochoric_heat_capacity_J_per_K_mol_atoms": {"50 K": 7.8, "100 K": 10.9, "200 K": 12.9, "298 K": 14.7, "600 K": 19.1, "1000 K": 21.9}, "isochoric_specific_heat_at_298_K_J_per_g_K": 0.446, "mean_on_site_force_constant_N_per_m": {"Cs": 33, "H": 137, "P": 916, "O": 328}, "rms_displacement_along_one_axis_at_298_K_Å": {"Cs": 0.21, "H": 0.352, "P": 0.225, "O": 0.251}, "rms_displacement_along_one_axis_at_0_K_Å": {"Cs": 0.055, "H": 0.172, "P": 0.072, "O": 0.09}, "rms_displacement_by_axis_at_298_K_Å": {"Cs": {"a": 0.215, "b": 0.195, "c": 0.219}, "H": {"a": 0.378, "b": 0.349, "c": 0.328}, "P": {"a": 0.243, "b": 0.211, "c": 0.22}, "O": {"a": 0.281, "b": 0.192, "c": 0.27}}}, "ground_state": {"method": "r²SCAN", "program": "dft", "energy_above_hull_meV_per_atom": 41, "magnetic_order": "none"}, "notes_on_the_results": {"notes": ["The zone's boundary is listed only where a wave doubles the cell. The softest mode there has 69% of its kinetic energy on Cs, 15% on O and 15% on P, and moves the atoms mostly along c."]}, "run_times": {"this_property": ["r²SCAN single point (24 atoms, 32 k-points): 22 s on 4 vCPUs (AMD EPYC).", "r²SCAN single point, 93 runs: from 6 s (24 atoms, 32 k-points) to 19 s (48 atoms, 16 k-points) on 16 vCPUs (AMD EPYC), summing to 21 min.", "r²SCAN DFPT permittivity and Born charges with their ground state (24 atoms, 24 k-points, further k-points of its own for the field's response): 8 s on 16 vCPUs (AMD EPYC).", "phonopy, phonon spectrum and thermal properties from given force constants (24 atoms): 4 s on 4 vCPUs (AMD EPYC).", "phonopy, phonon density of states from given force constants (24 atoms): 2 s on 4 vCPUs (AMD EPYC).", "phonopy, phonon dispersion from given force constants (24 atoms): 2 s on 4 vCPUs (AMD EPYC).", "Together these used 5.5 vCPU-hours."]}}